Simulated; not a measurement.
{"formula": "C8H18N2O4", "space_group": "P-1", "property": "refractive index and optical absorption", "method": {"name": "r²SCAN+rVV10 by independent particles, moved to HSE06's gap, without excitons, local fields, phonons or spin–orbit coupling", "program": "dft", "known_error": "In our tests on three crystals of molecules or rare-gas atoms the refractive index was 6 to 9% too high, partly because their relaxed cells are denser than the measured ones."}, "notes": ["Local fields, which are strong in a molecule or a molecular ion, would lower the index most along its bonds, and can halve the birefringence, though they hardly changed a carbonate's.", "The onsets rest on HSE06's gap, which is too narrow in such crystals, and leave out excitons, which lower a real edge and so take back much of that error, or reverse it. In our two tests, that gap lay 0.3 and 0.4 eV above the measured edge of absorption.", "Coordinates of k are in the reciprocal axes of the conventional cell.", "The remaining notes are on the crystal's structure and ground state.", "In a crystal of molecules, the gap in r²SCAN+rVV10 was typically 35 to 45% narrower than by G₀W₀ in our tests."], "values": {"refractive_index_at_long_wavelengths": 1.58, "electronic_permittivity": 2.49, "refractive_index_at_589_nm": 1.59, "refractive_index_at_589_nm_by_polarisation": {"at 14° from b": 1.53, "at 47° from a": 1.59, "at 44° from a": 1.65}, "birefringence_at_long_wavelengths": 0.117, "birefringence_at_589_nm": 0.124, "abbe_number": 69, "onset_of_direct_absorption_at_1_per_μm_eV": 7.24, "onset_above_band_gap_eV": 0.47, "onset_of_direct_absorption_at_10_per_μm_eV": 7.75, "direct_absorption_at_589_nm_per_μm": 0, "efficiency_of_an_ideal_solar_cell_0.5_μm_thick_by_direct_absorption_percent": 0.0}, "structure": {"cell": {"a": 5.706, "b": 6.73, "c": 7.316, "alpha": 117.12, "beta": 99.74, "gamma": 91.49}, "sites": [["C", "2i", 0.0288, 0.1486, 0.3261], ["C", "2i", 0.108, 0.7174, 0.5053], ["C", "2i", 0.4241, 0.3274, 0.0493], ["C", "2i", 0.4658, 0.7259, 0.1397], ["H", "2i", 0.031, -0.0199, 0.3134], ["H", "2i", 0.0598, 0.8676, 0.825], ["H", "2i", 0.2135, 0.224, 0.3647], ["H", "2i", 0.2296, 0.3201, 0.0107], ["H", "2i", 0.2711, 0.7185, 0.1002], ["H", "2i", 0.2946, 0.4278, 0.7343], ["H", "2i", 0.4379, 0.602, 0.3492], ["H", "2i", 0.4712, 0.2134, 0.1143], ["H", "2i", 0.4617, 0.1067, 0.7338], ["O", "2i", 0.0031, 0.3871, 0.6833], ["O", "2i", 0.3312, 0.7236, 0.561], ["N", "2i", 0.483, 0.4415, 0.7839]], "relaxed_in": "r²SCAN+rVV10", "starting_structure": "a measured one from the Crystallography Open Database"}, "ground_state": {"method": "r²SCAN+rVV10", "program": "dft", "energy_above_hull_meV_per_atom": 93, "magnetic_order": "none"}, "notes_on_the_results": {"notes": ["Every transition is moved up by 1.35 eV, which makes the least direct gap 6.91 eV, as in HSE06. The band gap in HSE06 is 6.78 eV, and without phonons nothing is absorbed between the two.", "The transition across r²SCAN+rVV10's least direct gap, at a point near k = (0.39, 0.01, 0.35), is forbidden or nearly so: its Kane energy 2|p|²/m is under 0.01 eV. The first transition at that point whose mean Kane energy is 1 eV or more lies 0.99 eV higher.", "Direct absorption that is under 1 per μm, but can still matter in a thick piece, begins at the least direct gap of 6.91 eV.", "Some polarisation reaches 1 per μm at 7.01 eV, and at 7.37 eV all of them do, a spread of 0.37 eV. The first polarisation lies nearly perpendicular to the bc plane and the last at 29° from b, 60° apart. In between, the strongest absorption falls back to 1.2 per μm, at 7.22 eV.", "Up to 14 eV, the mean ε₂, smoothed by 0.1 eV, has peaks of 3.2 at 8.2 eV and 2.4 at 10.3 eV.", "The remaining notes are on the crystal's structure and ground state.", "Its volume ends 6% smaller than in the measured structure from which it began. The calculation leaves out thermal and zero-point expansion."]}, "run_times": {"this_property": ["HSE06 single point with band energies (32 atoms, 36 k-points, bands at 9 k-points): 22 s on 16 vCPUs (AMD EPYC).", "r²SCAN+rVV10 single point with independent-particle optics (32 atoms, 80 k-points, 113 bands, k·p interpolation between the k-points): 26 s on 16 vCPUs (AMD EPYC).", "r²SCAN+rVV10 single point with independent-particle optics (32 atoms, 80 k-points, 1 k-point for the optics, 51 empty bands): 15 s on 16 vCPUs (AMD EPYC).", "Together these used 17 vCPU-minutes."]}}